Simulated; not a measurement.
{"material": "amorphous C₅₈Si₁₆N₁₄H₁₂ at 2.920 g/cm³", "nominal_atomic_percent": {"C": 58.0, "H": 12.0, "N": 14.0, "Si": 16.0}, "how_its_cells_were_made": "Learned potentials (NEPs) cooled 6 melts of about 108 atoms (starting temperature 4000 K) at 35 K/ps, at the stated density. Of several coolings of each, the amorphous one of lowest energy was annealed by the learned potential PET-MAD. The amorphous ones were 4 from NEP89. VASP, in r²SCAN+rVV10 without spin, then relaxed each glass's atoms at 0 K. Springs hindered gas molecules from forming while it was hot. The density is an input. So fast a quench leaves far more dangling bonds than a real film has, and the composition may really crystallise or unmix.", "caution": "Some of these results are doubtful; see the notes after them.", "cell": "Number 1 of 4. One cell's values scatter about the glass's.", "atoms_in_the_cell": {"C": 62, "H": 13, "N": 15, "Si": 17}, "structure": {"method": "A learned potential's quench, last relaxed in r²SCAN+rVV10 by our DFT code.", "cubic_cell_side_angstrom": 9.367, "positions_angstrom": {"C": [[4.26, 5.41, 0.2], [0.95, 2.61, 1.4], [6.25, 7.81, 6.6], [6.89, 2.49, 0.02], [5.43, 2.04, 4.01], [7.96, 1.48, 3.43], [4.87, 2.39, 5.22], [5.82, 3.04, 7.37], [2.84, 0.14, 0.91], [1.92, 3.72, 1.47], [7.24, 6.19, 1.29], [7.75, 7.29, 0.68], [4.69, 3.49, 8.09], [1.06, 1.28, 2.03], [5.52, 4.97, 2.39], [2.87, 5.48, 9.04], [5.13, 4.62, 8.78], [4.35, 9.14, 7.3], [4.89, 6.7, 0.69], [5.85, 6.33, 1.8], [0.52, 6.44, 9.21], [0.44, 5.13, 0.14], [9.12, 7.5, 0.29], [8.16, 2.1, 0.58], [2.47, 0.79, 2.05], [5.18, 1.97, 1.6], [6.9, 8.75, 3.94], [3.39, 2.05, 6.86], [5.54, 7.64, 9.01], [8.96, 8.74, 2.65], [7.62, 4.85, 1.3], [3.17, 5.11, 3.62], [5.26, 8.83, 6.36], [3.48, 2.7, 5.54], [1.68, 5.2, 6.09], [9.1, 3.02, 0.94], [3.2, 0.62, 6.75], [6.86, 1.95, 4.22], [5.87, 2.38, 6.21], [3.37, 1.12, 3.11], [6.51, 4.11, 1.83], [7.15, 0.16, 0.21], [6.25, 7.08, 7.81], [6.16, 2.89, 1.28], [7.96, 0.13, 3.35], [4.12, 0.12, 0.33], [0.53, 8.62, 0.54], [6.47, 4.8, 8.4], [4.63, 1.66, 2.89], [7.03, 1.85, 5.58], [8.27, 0.78, 0.77], [7.0, 3.44, 8.18], [6.23, 1.18, 9.04], [3.5, 2.79, 8.03], [6.78, 8.24, 0.29], [0.05, 0.23, 1.5], [1.92, 8.74, 0.11], [4.46, 8.62, 8.58], [1.77, 4.43, 0.08], [5.05, 1.07, 0.54], [4.36, 4.53, 2.95], [8.8, 4.39, 0.76]], "H": [[6.06, 1.02, 7.99], [2.93, 3.35, 1.63], [1.5, 1.54, 8.96], [6.05, 0.04, 4.04], [4.13, 7.34, 1.15], [5.17, 9.28, 5.4], [7.96, 3.36, 7.71], [7.8, 5.78, 7.28], [9.11, 9.13, 8.08], [8.3, 7.98, 2.2], [4.13, 4.81, 1.11], [4.32, 3.47, 2.98], [7.58, 3.92, 5.57]], "N": [[8.33, 4.57, 5.76], [8.87, 7.28, 5.57], [1.89, 7.73, 4.42], [7.9, 0.92, 6.16], [6.65, 6.03, 4.42], [2.19, 7.05, 2.11], [0.82, 3.42, 4.13], [6.99, 5.92, 7.9], [0.64, 2.72, 7.01], [2.27, 7.45, 7.0], [1.03, 0.96, 4.92], [4.29, 5.55, 6.28], [0.13, 5.87, 3.37], [4.6, 7.44, 4.12], [0.4, 9.23, 7.32]], "Si": [[0.18, 1.2, 6.38], [1.72, 2.86, 8.39], [7.69, 8.55, 5.67], [0.82, 7.45, 3.1], [3.21, 4.52, 5.31], [2.87, 5.91, 7.28], [5.35, 6.56, 5.46], [0.34, 1.88, 3.64], [1.2, 7.0, 5.78], [0.53, 3.92, 5.8], [6.09, 7.27, 3.32], [2.14, 6.95, 0.41], [2.74, 1.04, 4.89], [2.01, 8.93, 7.69], [8.3, 5.87, 4.67], [1.4, 4.65, 3.07], [3.13, 6.92, 3.57]]}}, "density": {"method": "It's an input.", "g_per_cm3": 2.92}, "pressure": {"method": "The static pressure at that density, in r²SCAN+rVV10 by our DFT code.", "known_error": "It was within 1.5 GPa of VASP's in 19 films. It depends on the quench, and isn't a prediction of a deposited film's stress.", "caution": "Some of these results are doubtful; see the notes after them.", "gpa": 22.3, "notes_on_the_results": {"caution": ["At this density the quenched network is strongly compressed, so the values below aren't those of a film that is free of stress."]}}, "thermal_conductivity": {"method": "Calculated by the harmonic theory of Allen and Feldman, in r²SCAN+rVV10 without spin, by our plane-wave PAW DFT code. That relaxed the cell's atoms again at its volume, to 0.003 eV/Å, and found its force constants by perturbation theory, at 500 eV and the k-point (¼, ¼, ¼). They were interpolated to 4×4×4 wavevectors. The long-ranged forces of the Born charges are left out in this cell, where the filled and empty levels at that k-point, which may be a defect's, lie within 0.5 eV, and the levels there are smeared by 0.05 eV. A mode's diffusivity sums its couplings to the others by the heat flux, and we gave that sum's delta function a Gaussian's standard deviation of 2.5 meV, which is four spacings of the lower half of the modes. The modes have Bose–Einstein statistics, and the structure is frozen at every temperature. Anharmonicity, the long free paths of sound waves, any electrons' heat and a film's interfaces are left out.", "known_error": "It failed its check, and can read far too low. For 17 films of silicon nitride, silicon and carbon at room temperature, it gave a median 0.7 of the measured value, and 0.4 to 1.0 for eight in ten. It told them apart no better than one constant does. Hydrogenated silicon came out at a third of the measured value, and a bulk diamond-like carbon at under a tenth. Three carbon films read 0.8 to 1.5 at room temperature, and 0.4 to 0.9 at 100 K.", "cautions": ["Some of these results are doubtful; see the notes after them."], "at_300_k_w_per_m_k": 1.45, "along_x_y_and_z_at_300_k_w_per_m_k": [1.6, 1.6, 1.16], "by_temperature_w_per_m_k": {"100 K": 0.44, "150 K": 0.76, "200 K": 1.04, "250 K": 1.27, "300 K": 1.45, "400 K": 1.72, "500 K": 1.89, "600 K": 2.0}, "notes_on_the_results": {"cautions": ["In this cell, halving or doubling the Gaussian changes the value at 100 K by 19%."]}}, "notes_on_the_results": {"caution": ["Some or all of this glass's cells have partly unmixed, into domains about as wide as a cell. So the values can depend on the cell's size, and needn't be a uniform glass's."], "remarks": ["2 of the 6 melts ended with crystallites or stacked layers, and are left out."]}, "run_times": ["r²SCAN+rVV10 relaxation, perturbation theory and Allen–Feldman sums in our DFT code (107 atoms): 384 s on 16 vCPUs (AMD EPYC)."]}